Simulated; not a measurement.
{"formula": "Ru2Si", "space_group": "Pnma", "property": "core-level shift in X-ray photoemission", "of": {"line": "Ru 3d", "reference": "ruthenium, in space group 194"}, "method": {"name": "r²SCAN without spin–orbit coupling, with a core electron lifted to the Fermi level on one atom in a supercell of 48 atoms, and the valence electrons relaxed (ΔSCF). Our own script subtracts the reference crystal's result", "program": "VASP 6.6.1", "known_error": "In our tests on 43 lines of metals it missed the measured shifts by 0.3 eV on average, and Pd's and Pt's in intermetallics were about 0.6 too high."}, "notes": ["The sites of Ru are numbered as the structure lists them, and a value without a site is the mean over its atoms.", "A positive shift is a higher binding energy than the reference's. The initial-state part is from the level's depth in the ground state, and the screening part is positive where the hole is screened less well than in the reference. Satellites, vibrations and surfaces are left out.", "The level's depth is from the crystal's own cell, and the screening part from two runs of the supercell with the same settings, with the hole and without. There the hole's atom is a species of its own, and the others may have softer PAW files.", "The reference was calculated at its measured structure."], "structure": {"cell": {"a": 5.263, "b": 4.004, "c": 7.394}, "sites": [["Ru", "4c", 0.0142, 0.25, 0.2124], ["Ru", "4c", 0.1671, 0.25, 0.5651], ["Si", "4c", 0.2003, 0.25, 0.9021]], "relaxed_in": "r²SCAN", "starting_structure": "a calculated one from the Materials Project"}, "values": {"binding_energy_from_the_fermi_level_eV": 279.49, "binding_energy_shift_eV": -0.51, "initial_state_part_eV": -0.59, "screening_part_eV": 0.08, "binding_energy_from_the_fermi_level_by_site_eV": {"Ru1": 279.51, "Ru2": 279.47}, "binding_energy_shift_by_site_eV": {"Ru1": -0.49, "Ru2": -0.53}, "initial_state_part_by_site_eV": {"Ru1": -0.58, "Ru2": -0.6}, "screening_part_by_site_eV": {"Ru1": 0.09, "Ru2": 0.07}, "counted_from": "the Fermi level", "reference_counted_from": "the Fermi level"}, "ground_state": {"method": "r²SCAN", "program": "our DFT code", "energy_above_hull_meV_per_atom": 39, "magnetic_order": "none"}, "run_times": {"this_property": ["VASP, r²SCAN ground state with its core levels, 2 runs: 35 s (2 atoms, 9,216 k-points) and 2.6 min (12 atoms, 560 k-points) on 16 vCPUs (AMD EPYC).", "VASP, r²SCAN ΔSCF core-level binding energy from a ground state and a core-hole run, 3 runs: from 7.2 min (36 atoms, 4×4×4 k-mesh) to 23 min (48 atoms, 45 k-points) on 16 vCPUs (AMD EPYC), summing to 42 min.", "Together these used 12 vCPU-hours.", "Its runs, timed or not, include those on its reference."]}}